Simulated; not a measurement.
{"formula": "MgPd2Si", "space_group": "Cmcm", "property": "relaxed structure and formation energy", "method": {"name": "r²SCAN", "program": "dft", "known_error": "On alloys and other crystals with few anions or none in our tests, it missed measured formation enthalpies by 0.05 eV per atom and volumes by 1.5% on average. Its competing phases and elements may have used one too. Put on one zero, their energies agreed within 0.13 meV per atom in nine of ten, but about one magnetic run in fifty ended in another state."}, "notes": ["A learned potential took the relaxation's first steps, and DFT finished it. No distortion of lower symmetry was looked for, except any that an order of spins or orbitals brings, so the crystal may be unstable against one.", "The hull is built from a list of measured and predicted phases of these elements, in the same method. Most of those were relaxed by a learned potential and then loosely by DFT, which in a few left the potential's cell as it was.", "In our tests the cohesive energies of 22 transition metals missed by 0.4 eV per atom on average, and a compound carries its elements' errors in proportion.", "The states at the Fermi level are averaged over about 0.1 eV.", "The formation energy is relative to hcp Mg, fcc Pd (ferromagnetic in r²SCAN, unlike the real metal; the moments lower that metal by about 10 meV per Pd atom) and diamond Si."], "values": {"formation_energy_eV_per_atom": -0.687, "energy_above_hull_meV_per_atom": 0, "cohesive_energy_eV_per_atom": 4.33, "band_gap_eV": 0.0, "states_at_fermi_level_per_eV_per_atom": 0.28, "unenhanced_sommerfeld_coefficient_mJ_per_K2_per_mol_of_atoms": 0.66, "density_g_per_cm3": 7.21, "volume_Å3_per_atom": 15.27, "magnetic_order": "none", "dimensions_of_bonding": 3, "is_polar": false, "nearest_neighbours_Å": {"Pd–Si": 2.44, "Mg–Pd": 2.82}, "neighbours": {"Mg": "8 Pd (4 at 2.82 and 4 at 2.89 Å), 3 Si (1 at 2.87 and 2 at 2.91 Å) and 2 Mg at 3.24 Å", "Pd": "3 Si (1 at 2.44 and 2 at 2.45 Å), 4 Mg (2 at 2.82 and 2 at 2.89 Å) and 4 Pd (2 at 2.92, 1 at 2.95 and 1 at 3.00 Å)", "Si": "6 Pd (2 at 2.44 and 4 at 2.45 Å) and 3 Mg (1 at 2.87 and 2 at 2.91 Å)"}, "shortest_distances_of_other_pairs_Å": {"Si–Si": 3.24}, "lowest_mixture_of_other_formulas": [{"formula": "Mg6Pd16Si7", "space_group": "Fm-3m", "share_of_atoms": 0.725, "formation_energy_eV_per_atom": -0.707, "structure_is_by_analogy": true}, {"formula": "Mg4Pd4Si3", "space_group": "C2/c", "share_of_atoms": 0.275, "formation_energy_eV_per_atom": -0.617, "structure_is_by_analogy": true}], "energy_above_that_mixture_meV_per_atom": -4}, "structure": {"cell": {"a": 3.239, "b": 10.568, "c": 7.139}, "sites": [["Mg", "4c", 0, 0.0286, 0.25], ["Pd", "8f", 0, 0.3609, 0.0435], ["Si", "4c", 0, 0.7575, 0.25]], "relaxed_in": "r²SCAN", "before_relaxation": {"source": "a calculated one from the Open Quantum Materials Database", "space_group": "Cmcm", "cell": {"a": 3.184, "b": 10.74, "c": 7.207}, "sites": [["Mg", "4c", 0, 0.0278, 0.25], ["Pd", "8f", 0, 0.3622, 0.0424], ["Si", "4c", 0, 0.7557, 0.25]]}}, "notes_on_the_results": {"notes": ["Learned potentials relaxed some other structures of this formula and put them higher, and DFT didn't calculate them. The nearest is in space group Fm-3m, and is estimated to lie about 85 meV per atom higher.", "The relaxed crystal is itself among the listed phases, one from OQMD.", "No lower state came from starting with parallel spins.", "Its electrons could fill whole bands, but these overlap the next by at least 1.38 eV."]}, "run_times": {"relaxation_and_ground_state": ["The learned potential PET-MAD, first guess at the structure, which DFT may not use (8 atoms): 17 s on 4 vCPUs (AMD EPYC).", "r²SCAN single point, 5 runs (8 atoms): from 11 s (288 k-points, light settings) to 23 s (750 k-points) on 4 vCPUs (AMD EPYC), summing to 81 s.", "r²SCAN relaxation, 2 runs (8 atoms): 10 s (324 k-points, 6 steps) and 10 s (750 k-points, 5 steps) on 16 vCPUs (AMD EPYC).", "r²SCAN single point with band energies (8 atoms, 400 k-points, bands at 301 k-points): 9 s on 16 vCPUs (AMD EPYC).", "Together these used 14 vCPU-minutes."]}}